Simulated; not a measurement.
{"formula": "C5H6MnN2O6", "space_group": "P2_1/c", "property": "Bader charges", "method": {"name": "r²SCAN+U+rVV10 (U = 1.7 eV on Mn), with Bader's analysis of the density", "program": "our DFT code", "known_error": "In our tests on over 100 crystals, our DFT code's and VASP's mean charges of an element differed by 0.01 e in the median, and by about 0.3 e at most, in perchlorates, where our DFT code's match a calculation with all the electrons."}, "notes": ["Sites are numbered by element in the order of the structure's list, and are given only where an element's atoms differ by 0.05 e or more.", "A Bader charge is not an oxidation state: in a salt it's usually smaller, and in an alloy it also counts how the atoms share the space.", "Our own script averages the atoms' charges, and gives any maximum of the density on a bond between two like atoms of a non-metal or metalloid to those atoms.", "The remaining notes are on the crystal's structure and ground state.", "In our tests on oxides of divalent Mn or Ni, the gap in r²SCAN with a U was mostly too narrow, by up to 1.8 eV.", "r²SCAN+U+rVV10 can choose the wrong magnetic order, or give one to a crystal that really has none."], "values": {"mean_charges_e": {"Mn": 1.61, "C": 0.9, "O": -1.29, "N": -0.79, "H": 0.54}, "charges_of_unlike_sites_e": {"C1": 1.75, "C2": 0.5, "C3": 0.0, "C4": 0.43, "C5": 1.8, "N1": -0.75, "N2": -0.82, "H1": 0.11, "H2": 0.65, "H3": 0.65, "H4": 0.54, "H5": 0.65, "H6": 0.64}, "mean_basin_volumes_Å3": {"Mn": 10.5, "C": 7.1, "O": 16.8, "N": 12.4, "H": 2.7}}, "structure": {"cell": {"a": 6.304, "b": 6.07, "c": 19.843, "beta": 91.52}, "sites": [["Mn", "4e", 0.0769, 0.1604, 0.2993], ["C", "4e", 0.1014, 0.6482, 0.3473], ["C", "4e", 0.1763, 0.5136, 0.4052], ["C", "4e", 0.2167, 0.5611, 0.4733], ["C", "4e", 0.2853, 0.1372, 1.001], ["C", "4e", 0.3473, 0.21, 0.0701], ["O", "4e", 0.0514, 0.5393, 0.2941], ["O", "4e", 0.0939, 0.6476, 0.8533], ["O", "4e", 0.2572, 0.6809, 0.1683], ["O", "4e", 0.3369, 0.0733, 0.1174], ["O", "4e", 0.3731, 0.1782, 0.2488], ["O", "4e", 0.4036, 0.0917, 0.5759], ["N", "4e", 0.2185, 0.1988, 0.8923], ["N", "4e", 0.2826, 0.2137, 0.4503], ["H", "4e", 0.1966, 0.7151, 0.4995], ["H", "4e", 0.2846, 0.6813, 0.6437], ["H", "4e", 0.3068, 0.5623, 0.1381], ["H", "4e", 0.3518, 0.0613, 0.4508], ["H", "4e", 0.3832, 0.1483, 0.2002], ["H", "4e", 0.5138, 0.1743, 0.2707]], "relaxed_in": "r²SCAN+U+rVV10 (U = 1.7 eV on Mn)", "starting_structure": "a measured one from the Crystallography Open Database"}, "ground_state": {"method": "r²SCAN+U+rVV10", "program": "our DFT code", "energy_above_hull_meV_per_atom": 146, "magnetic_order": "antiferromagnetic"}, "run_times": {"this_property": ["Our DFT code, r²SCAN+U+rVV10 single point with Bader charges (80 atoms, 50 k-points, spin-polarised): 4.0 min on 16 vCPUs (AMD EPYC)."]}}